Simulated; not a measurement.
{"formula": "Nb4ZnGe", "space_group": "P4/mcc", "property": "optical response and colour of a metal", "method": {"name": "r²SCAN", "program": "dft", "known_error": "In our tests on 21 metals, its reflectance near 633 nm missed the measured one by 4 percentage points in the median, but by 19 to 28 in copper, TiN and AuAl₂, and in an earlier test by 38 in VN."}, "notes": ["The spectrum is that of independent particles, without local fields or spin–orbit coupling. The free electrons' damping isn't calculated, but taken as 0.1 eV. The transitions between bands are smeared by 0.1 eV, and their lifetimes, which would smooth peaks and dips, are left out.", "A reflectance is a flat surface's at normal incidence, and the colour is that of its mirror reflection in daylight. They and ε are means over polarisations. The film is free-standing and has that mean ε, and the sunlight is AM1.5G. The sphere is far smaller than the wavelength, and a value for a range is a mean over photon energy.", "The lowest plasmon is taken as the first energy at which ε₁ rises through zero with an ε₂ under 2, or under 5 if that zero is sharp. The strongest peak of energy loss can lie far higher. Over 8 eV ε₁ often grazes zero, so the plasmon can be many eV wide, and another zero could have counted. Its energy hasn't been tested against measurement."], "structure": {"cell": {"a": 6.242, "c": 5.193}, "sites": [["Nb", "8m", 0.1555, 0.3437, 0], ["Zn", "2a", 0, 0, 0.25], ["Ge", "2c", 0.5, 0.5, 0.25]], "relaxed_in": "r²SCAN", "starting_structure": "a calculated one from the Alexandria database"}, "values": {"unscreened_plasma_energy_of_free_electrons_eV": 3.51, "least_unscreened_plasma_energy_over_polarisations_eV": 3.18, "polarisation_of_plasmon_and_onset": "along c", "lowest_plasmon_eV": 18.98, "interband_onset_eV": null, "reflectance_percent": {"450 nm": 53, "550 nm": 56, "633 nm": 59, "650 nm": 59}, "permittivity_at_633_nm": {"ε1": 0.37, "ε2": 28}, "interband_ε2": {"0.5 eV": 63, "0.75 eV": 43, "1 eV": 37, "1.25 eV": 36, "1.5 eV": 34, "2 eV": 27, "3 eV": 16, "5 eV": 10}, "colour_CIELAB": {"L*": 80, "a*": 0, "b*": 3, "C*": 3}, "sunlight_absorbed_by_an_opaque_piece_percent": 41, "daylight_through_a_10_nm_film_percent": 18, "width_of_hyperbolic_range_eV": 0.0, "absorption_of_a_small_sphere_in_water_um2_per_um3": {"400 to 700 nm": 13, "700 to 1350 nm": 3.9}, "mean_interband_ε2_from_800_to_2500_nm": 41}, "ground_state": {"method": "r²SCAN", "program": "dft", "energy_above_hull_meV_per_atom": 74, "magnetic_order": "none"}, "notes_on_the_results": {"notes": ["The free electrons' plasma energy is 3.51 eV (3.2 across c and 4.1 along c). The plasmon is given for light polarised along c, where the crystal conducts best. That polarisation's ε₁ first rises through zero at 1.17 eV, but with an ε₂ of 33 that is too damped to count as a plasmon. The lowest zero that is sharp, or has little loss, is the plasmon at 18.98 eV.", "For light polarised along c, the ε₂ of the transitions between bands is already over 1 at 0.3 eV, the lowest energy that is looked at, so no onset is given. A clear window, in which it stays under 1 just above the plasmon, is looked for only where the plasmon lies under 5 eV.", "At 633 nm, by axis, ε is 3.5 + 29i across c and −5.9 + 25i along c. Depending on the polarisation, it reflects 58% across c and 62% along c, a contrast of 4 points.", "The absorption of a small sphere of it in water has no strong, clear peak between 0.5 and 5 eV, but rises to 51 μm² per μm³ by 5 eV. The sphere's plasmon needs ε₁ near −3.5 and a small ε₂.", "From 1.36 eV to 2.36 eV, ε₁ is negative for one polarisation and positive for another, and that is the widest of several such stretches. But to count as hyperbolic it has to be larger in size than ε₂ in both, and no such range is 0.05 eV wide. Within that stretch it comes nearest at 1.89 eV, where ε is 3.9 + 29i across c and −3.8 + 27i along c."]}, "run_times": {"this_property": ["r²SCAN single point with independent-particle optics (12 atoms, 300 k-points, 150-point k-mesh for the optics, 181 bands, k·p interpolation between the k-points): 52 s on 4 vCPUs (AMD EPYC)."]}}